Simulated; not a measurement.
{"formula": "AgAu5", "space_group": "P-62m", "property": "optical response and colour of a metal", "method": {"name": "r²SCAN", "program": "dft", "known_error": "In our tests on 21 metals, its reflectance near 633 nm missed the measured one by 4 percentage points in the median, but by 19 to 28 in copper, TiN and AuAl₂, and in an earlier test by 38 in VN."}, "notes": ["The spectrum is that of independent particles, without local fields or spin–orbit coupling. The free electrons' damping isn't calculated, but taken as 0.1 eV. The transitions between bands are smeared by 0.1 eV, and their lifetimes, which would smooth peaks and dips, are left out.", "A reflectance is a flat surface's at normal incidence, and the colour is that of its mirror reflection in daylight. They and ε are means over polarisations. The film is free-standing and has that mean ε, and the sunlight is AM1.5G. The sphere is far smaller than the wavelength, and a value for a range is a mean over photon energy.", "r²SCAN puts the filled d bands of Au too high, so any transitions from them begin too low, in a true metal by some tenths of an eV.", "The lowest plasmon is taken as the first energy at which ε₁ rises through zero with an ε₂ under 2, or under 5 if that zero is sharp. The strongest peak of energy loss can lie far higher. Over 8 eV ε₁ often grazes zero, so the plasmon can be many eV wide, and another zero could have counted. Its energy hasn't been tested against measurement."], "values": {"unscreened_plasma_energy_of_free_electrons_eV": 8.28, "least_unscreened_plasma_energy_over_polarisations_eV": 8.16, "polarisation_of_plasmon_and_onset": "none, as they are those of the mean ε", "lowest_plasmon_eV": 22.39, "interband_onset_eV": null, "reflectance_percent": {"450 nm": 50, "550 nm": 57, "633 nm": 87, "650 nm": 89}, "permittivity_at_633_nm": {"ε1": -11, "ε2": 3.1}, "interband_ε2": {"0.5 eV": 43, "0.75 eV": 10, "1 eV": 4.3, "1.25 eV": 2.5, "1.5 eV": 2.3, "2 eV": 2.3, "3 eV": 7.1, "5 eV": 4.4}, "plasmonic_quality_−ε1/ε2_at_633_nm": 3.6, "colour_CIELAB": {"L*": 83, "a*": 15, "b*": 13, "C*": 20}, "sunlight_absorbed_by_an_opaque_piece_percent": 20, "daylight_through_a_10_nm_film_percent": 54, "width_of_hyperbolic_range_eV": 0.0, "absorption_of_a_small_sphere_in_water_um2_per_um3": {"400 to 700 nm": 32, "700 to 1350 nm": 0.98}, "mean_interband_ε2_from_800_to_2500_nm": 8.3}, "structure": {"cell": {"a": 5.014, "c": 4.829}, "sites": [["Ag", "1a", 0, 0, 0], ["Au", "2c", "1/3", "2/3", 0], ["Au", "3g", 0.3336, 0, 0.5]], "relaxed_in": "r²SCAN", "starting_structure": "a calculated one from the Alexandria database"}, "ground_state": {"method": "r²SCAN", "program": "dft", "energy_above_hull_meV_per_atom": 9, "magnetic_order": "none"}, "notes_on_the_results": {"notes": ["The free electrons' plasma energy is 8.28 eV (8.3 across c and 8.2 along c). The mean ε₁ first rises through zero at 5.42 eV, but with an ε₂ of 4.0 that is too damped to count as a plasmon. With such a loss a zero counts only if its width is under a fifth of its energy, and this one's width is more than that energy. The lowest zero that is sharp, or has little loss, is the plasmon at 22.39 eV.", "Up to 8 eV, the mean ε₂ of the transitions between bands has a local peak of 7.5 at 2.7 eV. It is already over 1 at 0.3 eV, the lowest energy that is looked at, so no onset is given. A clear window, in which it stays under 1 just above the plasmon, is looked for only where the plasmon lies under 5 eV.", "At 633 nm, depending on the polarisation, it reflects 85% across c and 91% along c, a contrast of 6 points.", "Between 0.5 and 5 eV, a small sphere of it in water absorbs with its most prominent peak at 2.17 eV, where its cross-section for each volume is 44 μm² per μm³ and ε is −4.0 + 3.2i for the polarisation that absorbs most. By 5 eV that cross-section has risen further, to 81. The sphere's plasmon needs ε₁ near −3.5 and a small ε₂.", "From 5.20 eV to 5.74 eV, ε₁ is negative for one polarisation and positive for another. But to count as hyperbolic it has to be larger in size than ε₂ in both, and no such range is 0.05 eV wide. Within that stretch it comes nearest at 5.51 eV, where ε is 0.28 + 3.9i across c and −0.26 + 3.7i along c."]}, "run_times": {"this_property": ["r²SCAN single point with independent-particle optics (6 atoms, 9×9×9 k-mesh, 92 bands, k·p interpolation between the k-points): 1.7 min on 4 vCPUs (Intel Xeon)."]}}